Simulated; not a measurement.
{"formula": "C12H9BrN2", "space_group": "P-1", "property": "effective masses", "method": {"name": "r²SCAN+rVV10 without spin–orbit coupling or phonons, as the bare bands' conductivity masses, averaged over each edge's carriers at 300 K", "program": "The DFT code and BoltzTraP2 26.3.1"}, "notes": ["A carrier's mass is the harmonic mean over directions.", "The distance to the next band is the least at one k-point, among the states within 0.1 eV of the edge.", "Values are capped at 50 mₑ. A heavier mass is only rough, and the interpolation's noise can make it far too light.", "Coordinates of k are in the reciprocal axes of the conventional cell."], "caution": "Some of these results are doubtful; see the notes after them.", "structure": {"cell": {"a": 5.605, "b": 7.591, "c": 12.115, "alpha": 74.08, "beta": 85.83, "gamma": 87.04}, "sites": [["C", "2i", 0.011, 0.2587, 0.2077], ["C", "2i", 0.0449, 0.7721, 0.9791], ["C", "2i", 0.0684, 0.2809, 0.3942], ["C", "2i", 0.0887, 0.2917, 0.0911], ["C", "2i", 0.0924, 0.7874, 0.3759], ["C", "2i", 0.13, 0.2961, 0.5844], ["C", "2i", 0.1532, 0.8093, 0.5667], ["C", "2i", 0.2096, 0.3314, 0.4712], ["C", "2i", 0.2054, 0.8373, 0.7474], ["C", "2i", 0.2306, 0.8404, 0.4489], ["C", "2i", 0.255, 0.8713, 0.9362], ["C", "2i", 0.3344, 0.9032, 0.8235], ["H", "2i", 0.0131, 0.2539, 0.9307], ["H", "2i", 0.1532, 0.8073, 0.2863], ["H", "2i", 0.2375, 0.3326, 0.6456], ["H", "2i", 0.2505, 0.3662, 0.0583], ["H", "2i", 0.2882, 0.3943, 0.2497], ["H", "2i", 0.3526, 0.9197, 0.9953], ["H", "2i", 0.3769, 0.3979, 0.4386], ["H", "2i", 0.3984, 0.9088, 0.4206], ["H", "2i", 0.4926, 0.9811, 0.7893], ["N", "2i", 0.1372, 0.3134, 0.2818], ["N", "2i", 0.2845, 0.8658, 0.6376], ["Br", "2i", 0.4575, 0.3987, 0.8152]], "relaxed_in": "r²SCAN+rVV10", "starting_structure": "a measured one from the Crystallography Open Database"}, "values": {"electron_mass_mₑ": 2.0, "electron_masses_by_direction_mₑ": {"at 16° from c": 0.82, "at 16° from the normal to the ac plane": 3.8, "at 2° from the normal to the bc plane": "over 50"}, "electron_density_of_states_mass_mₑ": 4.3, "effective_density_of_conduction_states_at_300_K_per_cm3": 2.2e+20, "conduction_bottom_at": "zone-boundary point k = (0, 0.5, 0)", "distance_to_the_next_conduction_band_eV": 0.26, "hole_mass_mₑ": 13, "hole_masses_by_direction_mₑ": {"at 14° from [1−11]": 7.6, "at 5° from b": 16, "at 18° from the normal to the bc plane": 30}, "hole_density_of_states_mass_mₑ": 14, "effective_density_of_valence_states_at_300_K_per_cm3": 1.3e+21, "valence_top_at": "zone-boundary point k = (0, 0.5, 0)", "distance_to_the_next_valence_band_eV": 0.0}, "ground_state": {"method": "r²SCAN+rVV10", "program": "dft", "energy_above_hull_meV_per_atom": 219, "magnetic_order": "none"}, "notes_on_the_results": {"notes": ["Electrons, whose edge lies at the zone-boundary point k = (0, 0.5, 0): 0.82 mₑ at 16° from c, 3.83 at 16° from the normal to the ac plane and 120 at 2° from the normal to the bc plane, with a harmonic mean of 2.01. Their density-of-states mass, with all bands and valleys, is 4.31 mₑ. At the edge's own wavevector, the next band lies 0.50 eV higher. Among the states within 0.1 eV of the edge, that vertical distance falls to about 0.26 eV.", "A check of the slopes at some points suggests that the interpolation makes the holes about 12% too heavy.", "The remaining notes are on the crystal's structure and ground state.", "Its volume ends 5% smaller than in the measured structure from which it began. The calculation leaves out thermal and zero-point expansion.", "In our tests on crystals of molecules, so narrow a gap in r²SCAN+rVV10 was typically 25 to 40% narrower than HSE06's, which may itself be too narrow."], "on_the_method": {"known_error": "We have no test on crystals of molecules or on bands as narrow as its holes', whose masses depend strongly on the functional, and whose real carriers often hop as small polarons."}}, "run_times": {"this_property": ["r²SCAN+rVV10 single point with band energies, 5 runs (48 atoms, 24 k-points): from 19 s (bands at 61 k-points) to 34 s (bands at 320 k-points) on 16 vCPUs, summing to 2.3 min.", "BoltzTraP2, band interpolation and Boltzmann transport (48 atoms, 10 bands, 578 irreducible k-points): 7 s on 4 vCPUs (AMD EPYC).", "Together these used 37 vCPU-minutes."]}}